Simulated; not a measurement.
{"formula": "PaTaMn2H6", "space_group": "R-3m", "property": "relaxed structure and formation energy", "method": {"name": "r²SCAN", "program": "dft", "known_error": "On compounds of Pa to Cm in our tests, with or without rVV10, it missed over 50 measured formation enthalpies by 0.07 to 0.08 eV per atom and 147 volumes by 2.2% on average. Its competing phases and elements may have used any of our builds. Put on one zero, their energies agreed within 0.13 meV per atom in nine of ten, but about one magnetic run in fifty ended in another state."}, "notes": ["A learned potential took the relaxation's first steps, and DFT finished it. No distortion of lower symmetry was looked for, except any that an order of spins or orbitals brings, so the crystal may be unstable against one.", "The values with spin–orbit coupling rest on a further run, with no atom moved and the spins started along c. All the others leave it out. With Pa to Cm we haven't tested the coupling's effect on the formation energy against measurement, and it can differ much between functionals and between programs.", "The hull is built from a list of measured and predicted phases of these elements, in the same method. Most of those were relaxed by a learned potential and then loosely by DFT, which in a few left the potential's cell as it was.", "In our tests the cohesive energies of 22 transition metals missed by 0.4 eV per atom on average, and a compound carries its elements' errors in proportion.", "In our tests the cohesive energies of Th to Cm missed by up to 1 eV per atom.", "The formation energy leaves out zero-point energy, which matters with so much hydrogen.", "Our list of phases has no other structure of this formula, so none was compared.", "Few compounds of Pa have been made, so a missing competing phase is likelier than usual.", "A partly filled 5f shell has several states in r²SCAN, and a calculation can end in one that is up to 0.1 eV per atom above the lowest, with another gap and another ranking of the magnetic orders. In our tests, r²SCAN's volumes for metals with moments on uranium, plutonium or americium ran from 6% too small to 15% too large.", "Protactinium has no stable isotope, so this crystal is radioactive."], "caution": "Some of these results are doubtful; see the notes after them.", "values": {"formation_energy_eV_per_atom": -0.228, "energy_above_hull_meV_per_atom": 18, "cohesive_energy_eV_per_atom": 3.71, "band_gap_eV": 0.0, "states_at_fermi_level_per_eV_per_atom": 0.05, "unenhanced_sommerfeld_coefficient_mJ_per_K2_per_mol_of_atoms": 0.13, "density_g_per_cm3": 10.43, "volume_Å3_per_atom": 8.41, "magnetic_order": "ferrimagnetic", "kind_of_order_is_decided_in_this_method": true, "net_moment_μB_per_formula_unit": 0.0, "formation_energy_with_spin_orbit_eV_per_atom": -0.234, "band_gap_with_spin_orbit_eV": 0.0, "states_at_fermi_level_with_spin_orbit_per_eV_per_atom": 0.05, "dimensions_of_bonding": 3, "is_polar": false, "nearest_neighbours_Å": {"Mn–H": 1.62, "Ta–H": 2.01, "Pa–H": 2.37}, "neighbours": {"Pa": "12 H at 2.37 Å, 8 Mn (6 at 3.13 and 2 at 3.33 Å) and 6 Ta at 3.61 Å", "Ta": "6 H at 2.01 Å, 6 Mn at 2.59 Å and 6 Pa at 3.61 Å", "Mn": "3 H at 1.62 Å, 3 Ta at 2.59 Å, 3 Mn at 2.87 Å and 4 Pa (3 at 3.13 and 1 at 3.33 Å)", "H": "1 Mn at 1.62 Å, 1 Ta at 2.01 Å and 2 Pa at 2.37 Å"}, "lowest_mixture_of_other_formulas": [{"formula": "Pa4H15", "space_group": "I-43d", "share_of_atoms": 0.475, "formation_energy_eV_per_atom": -0.402, "structure_is_by_analogy": true}, {"formula": "Mn6H5", "space_group": "C2/m", "share_of_atoms": 0.288, "formation_energy_eV_per_atom": -0.047, "structure_is_from": "Alexandria"}, {"formula": "Ta6H5", "space_group": "C222", "share_of_atoms": 0.183, "formation_energy_eV_per_atom": -0.222, "structure_is_from": "our own calculations"}, {"formula": "Mn4H", "space_group": "Ccce", "share_of_atoms": 0.054, "formation_energy_eV_per_atom": -0.026, "structure_is_from": "Alexandria"}], "energy_above_that_mixture_meV_per_atom": 18}, "structure": {"cell": {"a": 4.309, "c": 15.683}, "sites": [["Pa", "3a", 0, 0, 0], ["Ta", "3b", 0, 0, 0.5], ["Mn", "6c", 0, 0, 0.2122], ["H", "18h", 0.1551, 0.8449, 0.3955]], "relaxed_in": "r²SCAN", "before_relaxation": {"source": "a calculated one from the Alexandria database", "space_group": "R-3m", "cell": {"a": 4.31, "c": 15.662}, "sites": [["Pa", "3a", 0, 0, 0], ["Ta", "3b", 0, 0, 0.5], ["Mn", "6c", 0, 0, 0.2126], ["H", "18h", 0.1537, 0.8463, 0.3941]]}}, "notes_on_the_results": {"notes": ["The states at the Fermi level are averaged over about 0.1 eV. Its bands overlap so little that this average may be what gives it most of them, so they and the Sommerfeld coefficient are only rough.", "Through its 12 H, Pa shares edges with 6 Pa, 6 Ta and 6 Mn. Through its 6 H, Ta shares edges with 6 Pa, and corners with 6 Mn. Through its 3 H, Mn shares edges with 3 Pa, and corners with 3 Ta.", "The formation energy is relative to tetragonal Pa, bcc Ta, antiferromagnetic δ-Mn (lower in r²SCAN than its usual form) and H₂ molecules.", "The moments on protactinium are the spins alone, without the orbital moment, which opposes the spin and is usually as large or larger. The real moments on protactinium, and their order, may be quite different, and in many such metals they vanish.", "DFT often gives a metal weak moments that the real one lacks, so this one's may not be real.", "Any gap is under 0.05 eV, as the valence and conduction bands touch or nearly do. DFT can miss strong correlation in the 5f bands of protactinium, so the real states at the Fermi level may be quite different.", "With spin–orbit coupling it has no gap, as the valence and conduction bands, of both spins together, touch. Without it there is none, as they touch.", "Its bands, in r²SCAN, touch or overlap only slightly, and that functional can close a real gap."]}, "run_times": {"relaxation_and_ground_state": ["The learned potential PET-OMat, first guess at the structure, which DFT may not use (10 atoms): 9 s on 4 vCPUs (AMD EPYC).", "r²SCAN single point, 8 runs (10 atoms): from 13 s (448 k-points, light settings) to 31 s (320 k-points, spin-polarised, light settings) on 4 vCPUs (Intel Xeon), summing to 2.5 min.", "r²SCAN single point, 5 runs (spin-polarised): from 7 s to 33 s (both of those: 20 atoms, 256 k-points, light settings) on 16 vCPUs, summing to 94 s.", "r²SCAN relaxation, 3 runs (10 atoms, spin-polarised): from 5 s (448 k-points, 2 steps) to 27 s (448 k-points, 9 steps) on 16 vCPUs, summing to 57 s.", "r²SCAN single point, 6 runs (20 atoms, spin-polarised, light settings): from 20 s (256 k-points) to 54 s (224 k-points) on 16 vCPUs, summing to 3.3 min.", "r²SCAN single point, 2 runs (10 atoms, spin-polarised, light settings): 36 s (320 k-points) and 54 s (8×8×8 k-mesh) on 4 vCPUs (Intel Xeon).", "r²SCAN single point with band energies, 6 runs (10 atoms, 1,372 k-points, spin-polarised): from 11 s (bands at 17 k-points) to 22 s (bands at 516 k-points) on 16 vCPUs (Intel Xeon), summing to 99 s.", "r²SCAN single point with density of states (10 atoms, 245 k-points, 1,960-point k-mesh for the density of states, spin-polarised): 13 s on 16 vCPUs (Intel Xeon).", "r²SCAN+SOC single point with density of states (10 atoms, 245 k-points, 1,960-point k-mesh for the density of states): 47 s on 16 vCPUs (AMD EPYC).", "r²SCAN+SOC single point with band energies (10 atoms, 245 k-points, bands at 15 k-points): 11 s on 16 vCPUs (Intel Xeon).", "Together these used 2.6 vCPU-hours."]}}